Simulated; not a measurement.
{"formula": "Sr5P8", "space_group": "C2/m", "property": "barrier to an ion's migration", "of": {"ion": "Sr", "charge": 2, "mechanism": "vacancy", "path": "the easiest"}, "method": {"name": "r²SCAN+rVV10 in a supercell, on paths from nudged elastic bands in the learned potential PET-MAD", "program": "The DFT code, with UPET 0.3.1 and ASE 3.30 for the paths", "known_error": "For doubly charged ions in crystals without moments we have compared only four barriers with measurements, which plain r²SCAN missed by 0.1 to 0.3 eV, three of them too low."}, "notes": ["The barrier is the least energy, above the lowest form of one isolated vacancy, at which the hops that were found join into an endless path. The energy to make the vacancy, its binding to other defects, and zero-point motion are left out.", "The supercell has 52 atoms and repeats every 8.8 Å, with the crystal's lattice held. The vacancy is made by removing Sr²⁺, against a uniform background charge, so no polaron goes with it.", "The potential's own figures come from structures that the learned potential PET-MAD relaxed and DFT didn't. The potential was trained on r²SCAN, and has no notion of charge.", "Within one search, any second potential only recalculates the energies, with no atom moved, and its figures aren't given here.", "An element's sites are numbered in the order in which the structure lists them.", "The search follows a limited number of forms and hops, and can miss a lower path.", "Fixed settings of the search for hops, unless a run says otherwise: BFGS relaxes the defect's forms to 0.015 eV/Å or for 150 steps, whichever comes first. Each hop is first relaxed halfway along, in up to 5 of the roomiest ways past the atoms in between. Only hops that may bear on a barrier, and a few more, get a band, by one of those ways. Another way gets one only if its middle lies below that band's top, so a lower way can be missed. A band starts with 5 to 9 images between its ends, and has springs of 1 eV/Å² and the improved tangent. FIRE moves it to 0.3 eV/Å or for 25 steps, and then, with its top image climbing and looser limits for the others, to 0.04 eV/Å or for 80 steps. A band that passes a resting place is split there. A top image that hasn't settled is then moved on its own, by BFGS. A hop is given up if its ends relax to other places, if over 0.12 eV/Å is left on its top image, or if an atom jumps over 2.2 Å between images. In a larger cell BFGS relaxes each form and saddle to 0.01 eV/Å or for 110 steps, with a saddle kept from moving along its unstable mode, or along its band if none is found. It counts as lost there if its fastest atom's distance to one of its 4 nearest neighbours changes by over 0.3 Å. Any band still running 120 minutes into the search is stopped, and so is any relaxation at 180 minutes.", "Fixed settings of the denser bands in PET-MAD: up to 12 hops that still have no saddle, and may decide the easiest path or the barrier that was asked for, get such bands from two starts, and keep the lower. Those have 7 to 35 images between their ends, whatever number the run has set, and springs of 5 eV/Å². FIRE moves them whole for up to 250 steps, and only then do their top images climb, by BFGS. They are given up 220 minutes into the search, and in this potential the search's other two limits on time are 180 minutes longer than usual.", "Fixed settings of DFT's correction of a hop: it takes up to 10 quasi-Newton steps, which start from the potential's force constants and move no atom over 0.2 Å. They end once the next is predicted to change the energy by under 0.02 eV, or 0.06 after the last that is allowed, and that change is added. A saddle whose first forces reach 0.15 eV/Å (rms) is also tested by a step off it, if any step is left.", "The remaining notes are on the crystal's structure and ground state.", "The gap in r²SCAN+rVV10 is typically 20 to 30% too narrow, by our tests."], "caution": "Some of these results are doubtful; see the notes after them.", "values": {"barrier_eV": 1.54, "path_crosses_the_crystal": "along a", "hops_calculated_in_DFT": [{"between": "Sr1 and Sr2", "length_Å": 4.22, "direction": "in the ab plane", "saddle_above_the_lowest_form_eV": 1.54}, {"between": "Sr2 and Sr2", "length_Å": 4.04, "direction": "in the ab plane", "saddle_above_the_lowest_form_eV": 1.58}], "energy_above_the_lowest_form_eV": {"the form that turned up along a path": 0.0, "Sr1": 0.0, "Sr2": 0.01}, "neighbours_of_the_moving_ion": {"at_the_limiting_saddle": "3 P at 2.78 to 3.15 Å, 2 more P at 3.42 Å and 3 Sr at 3.54 to 3.85 Å", "nearest_other_atom_there": "P at 3.58 Å", "nearest_P_there_had_they_not_moved": "2.21 to 3.06 Å", "nearest_P_when_it_is_on_its_lattice_site": "6 at 3.02 to 3.23 Å"}, "by_the_learned_potential_alone": {"barrier_without_size_correction_eV": null, "energies_along_the_limiting_hop_without_size_correction_eV": [0.1, 0.29, 0.67, 1.2, 1.49, 1.21, 0.63, 0.28, 0.14], "limiting_hop_bows_by_Å": 0.2}}, "structure": {"cell": {"a": 7.219, "b": 12.406, "c": 7.826, "beta": 108.19}, "sites": [["Sr", "2a", 0, 0, 0], ["Sr", "4g", 0, 0.3234, 0], ["Sr", "4h", 0, 0.1651, 0.5], ["P", "4i", 0.2891, 0, 0.7391], ["P", "4i", 0.4481, 0, 0.3393], ["P", "8j", 0.2245, 0.3527, 0.7352]], "relaxed_in": "r²SCAN+rVV10", "starting_structure": "a calculated one, made by putting other elements into a structure from the Materials Project or the Crystallography Open Database and relaxing it with the learned potential PET-OMat"}, "ground_state": {"method": "r²SCAN+rVV10", "program": "dft", "energy_above_hull_meV_per_atom": 5, "magnetic_order": "none"}, "notes_on_the_results": {"notes": ["As the potential relaxes it in this supercell, without DFT, the vacancy can rest in several forms. The lowest turned up only along one of the paths, and is at Sr1. Another, which is 0.10 eV higher, is at Sr1 too, with the atoms round it relaxed differently. Another, which is 0.14 eV higher, is at Sr2. Another, which is 1.06 eV higher, is at Sr3. As DFT relaxed the form that turned up along a path, an atom moved 0.8 Å, so its energy may be another form's.", "The potential, which knows no charge, moves atoms of another element by over 0.7 Å, so DFT also started the charged vacancy without that move. From both starts DFT left those atoms in the same places, to within 0.6 Å, though these needn't be where the potential put them.", "The barrier isn't corrected for the strain between the defect and its periodic copies, which is often worth 0.1 eV. The potential's correction, from a cell of 312 atoms (20.0 Å), wasn't applied, since its energies shift there against each other by up to 0.34 eV, which is more than strain would explain, so the cell's size may matter more than usual. The potential's own barrier is about the same in both cells, at 1.49 and 1.48 eV. By a sum over point charges, the charge's interaction with its copies makes the barrier too high by about 0.5 eV divided by the static permittivity, which wasn't calculated.", "On the potential's vacancy and saddle, r²SCAN+rVV10 found forces of 0.23 eV/Å (rms). Relaxing them in r²SCAN+rVV10 moved atoms by up to 0.83 Å. That took 7 steps for the vacancy and 1 step for the saddle.", "Of 12 candidate hops, the potential has a finished band for each. With no correction for the cell's size, it has the limiting hop's top at 1.49 eV. The lowest hops that this calculation left to the potential are one from Sr1 to Sr2, of 4.01 Å along b, with its top at 1.68 eV; one from Sr2 to Sr2, of 4.38 Å along b, at 2.05 eV; one from Sr1 to Sr3, of 4.42 Å in the bc plane, at 2.22 eV.", "Joining hops into one network in all three directions takes 2.03 eV, by a calculation that rests partly on structures which only the potential relaxed.", "The potential's own barrier has no value, since the vacancy's forms shift against each other by 0.34 eV between supercells of 52 and 312 atoms. Taken as they stand, its energies give 1.49 eV in this supercell."]}, "run_times": {"this_property": ["The learned potential PET-MAD, relaxations and nudged elastic bands for a vacancy's hops, then single points of the smaller cell in PET-OMat (51 atoms, at least 12 paths, minima and saddles relaxed again with 311 atoms): 17 min on 16 vCPUs (Intel Xeon).", "The learned potential PET-MAD, finite-difference Hessian to precondition DFT's steps, 6 runs (51 atoms): 35 to 41 s each on 4 vCPUs (AMD EPYC), summing to 3.9 min.", "r²SCAN+rVV10 single point, 19 runs (51 atoms, 1 k-point, charged cell): 21 to 36 s each on 4 vCPUs (Intel Xeon), summing to 8.8 min.", "Together these used 5.5 vCPU-hours."]}}